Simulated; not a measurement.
{"formula": "Sc2Ni3Ru", "space_group": "P6_3/mmc", "property": "Mössbauer parameters", "of": {"nucleus": "99Ru"}, "method": {"name": "r²SCAN", "program": "dft", "known_error": "In our tests its isomer shifts missed 11 measured ones by 0.06 mm/s on average, of a range of 1.9."}, "notes": ["The parameters are for atoms at rest. Velocities are for the γ ray of 89.4 keV. The coupling is eQVzz, for the excited level's tabulated quadrupole moment Q of +231 mb (Stone, IAEA, INDC(NDS)-0833, 2021).", "The hyperfine field rests on the calculated magnetic order, leaves out its orbital and dipolar parts, which can be as large, and isn't given as a value. In our tests on two oxides, with parallel spins, it was 0.9 and 2.9 times the measured one.", "The isomer shift is against Ru metal, from the density at the nucleus by a straight line that is fitted to the measured shifts of 11 sites. Four of those are complex ions, which we calculated in salts of our own choice. We haven't compared this nucleus's calculated couplings with measured ones.", "The gradients are those of the magnetic state, whose order, uneven filling of the orbitals or slight distortion can give a site a gradient or an asymmetry that the structure's symmetry forbids."], "caution": "The crystal's structure or ground state is in some doubt; see the notes after the results.", "structure": {"cell": {"a": 4.837, "c": 8.34}, "sites": [["Sc", "4f", "1/3", "2/3", 0.0674], ["Ni", "6h", 0.8312, 0.6624, 0.25], ["Ru", "2a", 0, 0, 0]], "relaxed_in": "r²SCAN", "starting_structure": "a calculated one from the Alexandria database"}, "values": {"sites": {"Ru": {"isomer_shift_mm_per_s": 0.13, "quadrupole_coupling_mm_per_s": -0.17, "Vzz_1e21_V_per_m2": -2.23, "asymmetry": 0, "Vzz_axis": "along c", "contact_hyperfine_field_T": null}}}, "ground_state": {"method": "r²SCAN", "program": "dft", "energy_above_hull_meV_per_atom": 5, "magnetic_order": "ferromagnetic", "kind_of_order_is_decided_in_this_method": false}, "notes_on_the_results": {"notes": ["At Ru the calculation gives a contact hyperfine field of −2.5 T, counted as positive along the crystal's net spin moment.", "By Löwdin's projections, Ru's d orbitals hold 7.59 electrons, and dxy + dx²−y² − (dxz + dyz)/2 − dz² is +0.24, with z along the axis of Vzz. These counts move charge from anions to cations, so they compare only between sites with like neighbours, and to about 0.03 electron. A positive imbalance makes Vzz more positive, but uneven p orbitals, which aren't counted, often outweigh it.", "The remaining notes are on the crystal's structure and ground state.", "The magnetic order is undecided, since the lowest states are too close to rank with confidence. DFT often gives a metal weak moments that the real one lacks, so this one's may not be real."]}, "run_times": {"this_property": ["r²SCAN single point with electric field gradients, 2 runs (12 atoms, spin-polarised): 33 s (600 k-points) and 65 s (1,352 k-points) on 16 vCPUs (AMD EPYC).", "r²SCAN single point (12 atoms, 600 k-points, spin-polarised): 38 s on 16 vCPUs (AMD EPYC).", "Together these used 36 vCPU-minutes."]}}